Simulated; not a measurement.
{"material": "Sr3Ag2", "space_group": "R-3 (148)", "method": "Plane-wave PAW DFT in our DFT code, on a perfect, fully ordered crystal, which may really be disordered, or stable only at another pressure or temperature. The main method, r²SCAN, relaxed it at 0 K within its space group, and searched its primitive cell for a lower electronic or magnetic state. Its Fermi surface is in r²SCAN, PBEsol, LAK (the meta-GGA of Lebeda, Aschebrock and Kümmel), HSE06 and r²SCAN with spin–orbit coupling, all from that structure and any moments, with no further search. Spin–orbit coupling is left out unless it's named. The interpolated bands were cut into sheets at a row of energies, for a thermal mean at 295 K, and Chambers's formula was summed over the electrons' semiclassical orbits on them, without magnetic breakdown. Except in any section on phonons, the scattering isn't calculated. Every state is assumed to have either the same mean free path λ or the same relaxation time, whose size then cancels from the weak-field Hall coefficient. In r²SCAN, PBEsol, LAK, HSE06 and r²SCAN with spin–orbit coupling the sheets are the program's coarser ones, since the run with the usual ones failed. The Hall tensors for assumed scattering in r²SCAN, PBEsol, LAK, HSE06 and r²SCAN with spin–orbit coupling, at 295 K, and any bands' parts of them, come instead from further runs, in which our own code summed the weak-field limit of Chambers's formula over the sheets' triangles, with no orbits. Those sheets were cut at the usual accuracy. In r²SCAN, PBEsol and r²SCAN with spin–orbit coupling that sum took a denser row of energies, since its terms change sharply with energy.", "definitions": "The Hall tensor R is that of E = (R B) × J, and is negative for electrons. Its mean is a third of its trace. The Hall density is 1/|eR|, from that mean, and counts the carriers only for a single round pocket. ρλ is the resistivity times an equal path, and its mean is that of the mean conductivity. The Hall mobility is the size of the mean R over the mean resistivity, so in an anisotropic metal it mixes directions. It's left out where the anisotropy is extreme, or puts it above the mobility for every choice of axes. The ballistic conductance is per area of the named plane. x lies along a, y in the plane of a and b, and z at right angles to both.", "tests": "Our tests, as shares of a Hall tensor's largest component (or of 0.5e-10 m³/C, if that is more), for assumed scattering: in the main method, finer meshes and sheets moved about 4,000 metals' tensors at 0 K by a median 0.3%, about one in 100 by over 10%, and the worst by 56%. Our own sum over the triangles stands in for the orbits where the usual sheets failed, where ρλ differs over tenfold between directions, or where the tensors at 0 and 295 K lie very far apart. In PBEsol, VASP with BoltzTraP2 repeated 131 cells of up to 8 atoms within a median 2.5% for equal paths and 5% for equal times, though a tenth were over about 20% off, and the worst 73%. The finer settings moved the mean transverse magnetoresistance at 100 T nm by a median 0.3% of itself and up to 20%, where it's over 0.001%. HSE06's k-mesh is twice as coarse as the others', and neither it nor the phonons' meshes were tested.", "lab_check": "Our Hall coefficients missed their lab check, which was fixed beforehand for equal paths. In 15 nonmagnetic compounds at room temperature, two of them silicides and none an aluminide, the main method's differed from the measured ones by a median 59%, with one sign wrong, and 5 of 14 elements' signs were wrong too. For equal times the compounds' differed by 57%, with no sign wrong. With the phonons' own scattering they differed by 39%, with no sign wrong, in the 14 that gave a value. Most of the measurements are of films or were read off figures, and three doubtful ones were left out. Other studies of three of our worst misses, which we looked for only afterwards, differ from those used by up to tenfold and lie nearer to ours, so these figures may overstate our errors up to twofold.", "series": ["The Ag–Sr system: Hall coefficients"], "doubts": ["Some of these results are doubtful; see the notes after them."], "with_the_phonons'_scattering": "Its phonons weren't calculated, so its stability is unchecked too.", "Hall_coefficient_at_295_K_for_assumed_scattering_1e-10_m3_C": {"r²SCAN": {"equal_mean_free_paths": {"field along a": -0.93, "field along c": 0.688, "mean": -0.391}, "equal_relaxation_times": {"field along a": -4.55, "field along c": -2.33, "mean": -3.81}}, "PBEsol": {"equal_mean_free_paths": {"field along a": 0.729, "field along c": 0.195, "mean": 0.551}, "equal_relaxation_times": {"field along a": -2.63, "field along c": -0.119, "mean": -1.79}}, "LAK": {"equal_mean_free_paths": {"field along a": -2.13, "field along c": -2.3, "mean": -2.19}, "equal_relaxation_times": {"field along a": -5.65, "field along c": -6.94, "mean": -6.08}}, "HSE06": {"equal_mean_free_paths": {"field along a": -1.41, "field along c": -1.67, "mean": -1.49}, "equal_relaxation_times": {"field along a": -4.63, "field along c": -4.38, "mean": -4.54}}, "r²SCAN with spin–orbit coupling": {"equal_mean_free_paths": {"field along a": -0.849, "field along c": 0.59, "mean": -0.37}, "equal_relaxation_times": {"field along a": -4.76, "field along c": -2.4, "mean": -3.98}}}, "its_mean_for_equal_paths": {"sign": "The methods disagree on its sign.", "range_across_methods_1e-10_m3_C": 2.74, "as_percent_of_their_mean_size": 270.0, "equal_times_give_the_opposite_sign_in": ["PBEsol"]}, "from_that_mean": {"r²SCAN": {"sign": "as of electrons", "Hall_density_1e22_per_cm3": 16.0, "Hall_density_per_atom": 5.71, "Hall_mobility_for_each_nm_of_path_cm2_V_s": 0.127}, "LAK": {"sign": "as of electrons", "Hall_density_1e22_per_cm3": 2.85, "Hall_density_per_atom": 1.02, "Hall_mobility_for_each_nm_of_path_cm2_V_s": 0.72}, "HSE06": {"sign": "as of electrons", "Hall_density_1e22_per_cm3": 4.18, "Hall_density_per_atom": 1.49, "Hall_mobility_for_each_nm_of_path_cm2_V_s": 0.504}, "r²SCAN with spin–orbit coupling": {"sign": "as of electrons", "Hall_density_1e22_per_cm3": 16.9, "Hall_density_per_atom": 6.04, "Hall_mobility_for_each_nm_of_path_cm2_V_s": 0.118}}, "by_band_in_r²SCAN_for_equal_paths": {"about": "The bands near the Fermi level, upwards in energy, but for those with next to no part. Two that a screw axis sticks together on a face of the zone count as one.", "bands": [{"percent_of_the_conductivity": 4.8, "part_of_the_mean_Hall_coefficient_1e-10_m3_C": 2.63}, {"percent_of_the_conductivity": 49.1, "part_of_the_mean_Hall_coefficient_1e-10_m3_C": 10.3}, {"percent_of_the_conductivity": 33.2, "part_of_the_mean_Hall_coefficient_1e-10_m3_C": -7.0}, {"percent_of_the_conductivity": 12.8, "part_of_the_mean_Hall_coefficient_1e-10_m3_C": -6.24}, {"percent_of_the_conductivity": 0.1, "part_of_the_mean_Hall_coefficient_1e-10_m3_C": -0.08}]}, "magnetoresistance": {"about": "The rise of the resistivity in a field, in % and to no finer than 0.001, for equal paths. It depends only on the field times the path. A mean is over fields and currents along x, y and z. These values have no lab check.", "transverse_mean": {"r²SCAN": {"100 T nm": 6.4, "1000 T nm": 110.0}, "PBEsol": {"100 T nm": 6.6, "1000 T nm": 110.0}, "LAK": {"100 T nm": 6.1, "1000 T nm": 110.0}, "HSE06": {"100 T nm": 6.9, "1000 T nm": 110.0}, "r²SCAN with spin–orbit coupling": {"100 T nm": 6.2, "1000 T nm": 110.0}}, "longitudinal_mean": {"r²SCAN": {"100 T nm": 3.8, "1000 T nm": 46.0}, "PBEsol": {"100 T nm": 3.9, "1000 T nm": 48.0}, "LAK": {"100 T nm": 3.7, "1000 T nm": 44.0}, "HSE06": {"100 T nm": 4.0, "1000 T nm": 47.0}, "r²SCAN with spin–orbit coupling": {"100 T nm": 3.5, "1000 T nm": 45.0}}, "in_r²SCAN_at_100_T_nm": {"field along x": {"current along x": 4.1, "current along y": 7.4, "current along z": 5.5}, "field along y": {"current along x": 7.3, "current along y": 4.2, "current along z": 5.5}, "field along z": {"current along x": 6.4, "current along y": 6.4, "current along z": 2.9}}}, "Fermi_surface": {"r²SCAN": {"rho_lambda_1e-16_ohm_m2": {"along a": 34.7, "along c": 25.2, "mean": 30.8}, "mean_speed_1e5_m_s": 3.92, "ballistic_conductance_1e15_S_m2": {"(0001)": 0.269, "(10-10)": 0.222, "(11-20)": 0.223, "(10-11)": 0.235}}, "PBEsol": {"rho_lambda_1e-16_ohm_m2": {"along a": 36.0, "along c": 25.7, "mean": 31.8}, "mean_speed_1e5_m_s": 3.65, "ballistic_conductance_1e15_S_m2": {"(0001)": 0.263, "(10-10)": 0.214, "(11-20)": 0.216, "(10-11)": 0.228}}, "LAK": {"rho_lambda_1e-16_ohm_m2": {"along a": 34.4, "along c": 24.7, "mean": 30.4}, "mean_speed_1e5_m_s": 3.9, "ballistic_conductance_1e15_S_m2": {"(0001)": 0.274, "(10-10)": 0.223, "(11-20)": 0.225, "(10-11)": 0.238}}, "HSE06": {"rho_lambda_1e-16_ohm_m2": {"along a": 33.3, "along c": 24.3, "mean": 29.6}, "mean_speed_1e5_m_s": 4.59, "ballistic_conductance_1e15_S_m2": {"(0001)": 0.28, "(10-10)": 0.231, "(11-20)": 0.233, "(10-11)": 0.244}}, "r²SCAN with spin–orbit coupling": {"rho_lambda_1e-16_ohm_m2": {"along a": 35.3, "along c": 25.5, "mean": 31.3}, "mean_speed_1e5_m_s": 3.86, "ballistic_conductance_1e15_S_m2": {"(0001)": 0.266, "(10-10)": 0.218, "(11-20)": 0.22, "(10-11)": 0.232}}}, "at_0_K": {"Hall_coefficient_1e-10_m3_C": {"r²SCAN": {"equal_mean_free_paths": {"field along a": 0.63, "field along c": 2.67, "mean": 1.31}, "equal_relaxation_times": {"field along a": -4.67, "field along c": -0.302, "mean": -3.21}}}, "largest_change_of_a_component_with_finer_meshes_and_sheets_in_r²SCAN": {"equal_mean_free_paths": {"1e-10_m3_C": 0.068, "percent_of_the_largest_component": 2.6}, "equal_relaxation_times": {"1e-10_m3_C": 0.031, "percent_of_the_largest_component": 0.7}}}, "copper_calculated_likewise": {"Hall_coefficient_at_295_K_1e-10_m3_C": {"with_the_phonons'_scattering": {"r²SCAN": -0.399, "PBEsol": -0.389, "RPBE": -0.477}, "equal_mean_free_paths": {"r²SCAN": -0.357, "PBEsol": -0.358, "LAK": -0.35, "HSE06": -0.375}, "equal_relaxation_times": {"r²SCAN": -0.452, "PBEsol": -0.453, "LAK": -0.444, "HSE06": -0.472}}, "transverse_magnetoresistance_at_100_T_nm_percent": {"r²SCAN": 0.027, "PBEsol": 0.027, "LAK": 0.027, "HSE06": 0.028}}, "structure_in_r²SCAN": {"conventional_cell": {"lengths_A": [9.9922, 9.9922, 18.6118], "angles_deg": [90.0, 90.0, 120.0]}, "primitive_vectors_A": [[4.9961, 2.8845, 6.2039], [-4.9961, 2.8845, 6.2039], [0.0, -5.769, 6.2039]], "fractional_sites": [["Sr", 0.0, 0.0, 0.0], ["Sr", 0.2063, 0.2063, 0.2063], ["Sr", 0.7937, 0.7937, 0.7937], ["Sr", 0.6127, 0.8353, 0.3347], ["Sr", 0.3347, 0.6127, 0.8353], ["Sr", 0.8353, 0.3347, 0.6127], ["Sr", 0.3873, 0.1647, 0.6653], ["Sr", 0.6653, 0.3873, 0.1647], ["Sr", 0.1647, 0.6653, 0.3873], ["Ag", 0.5876, 0.1372, 0.9611], ["Ag", 0.9611, 0.5876, 0.1372], ["Ag", 0.1372, 0.9611, 0.5876], ["Ag", 0.4124, 0.8628, 0.0389], ["Ag", 0.0389, 0.4124, 0.8628], ["Ag", 0.8628, 0.0389, 0.4124]]}, "notes_on_the_results": {"doubts": ["In HSE06 the program warned of a possible lower state, with a gap or unpaired spins, though true metals can get that warning too. None was searched for.", "For a field along at least one axis, the Hall coefficient's sign depends on the scattering.", "In r²SCAN its bands' parts of the mean Hall coefficient for equal paths nearly cancel, so unequal scattering could change even its sign.", "In LAK and HSE06 the Hall tensor's terms change sharply with energy, which our row of energies may not resolve, so at 295 K it may be 10% off or more."]}, "run_times": ["r²SCAN relaxation of the crystal, with a search for lower electronic states, in our DFT code (15 atoms): 2,311 s on 32 vCPUs (Intel Xeon).", "r²SCAN Fermi sheets at 295 K, with their orbits in a magnetic field, in our DFT code, in which at least one calculation stopped for want of memory: 133 s on 16 vCPUs (AMD EPYC).", "r²SCAN Fermi sheets at 295 K, with their orbits in a magnetic field, in our DFT code (15 atoms): 182 s on 16 vCPUs (AMD EPYC 9755).", "r²SCAN Fermi sheets at 0 K, with their orbits in a magnetic field, in our DFT code, 2 runs (15 atoms): 73 to 86 s each on 16 vCPUs (AMD EPYC).", "PBEsol Fermi sheets at 295 K, with their orbits in a magnetic field, in our DFT code, in which at least one calculation stopped for want of memory: 387 s on 16 vCPUs (Intel Xeon).", "PBEsol Fermi sheets at 295 K, with their orbits in a magnetic field, in our DFT code (15 atoms): 173 s on 16 vCPUs (Intel Xeon).", "LAK Fermi sheets at 295 K, with their orbits in a magnetic field, in our DFT code, in which at least one calculation stopped for want of memory: 346 s on 16 vCPUs (Intel Xeon).", "LAK Fermi sheets at 295 K, with their orbits in a magnetic field, in our DFT code (15 atoms): 95 s on 16 vCPUs (AMD EPYC).", "HSE06 Fermi sheets at 295 K, with their orbits in a magnetic field, in our DFT code, in which at least one calculation stopped for want of memory: 262 s on 16 vCPUs (Intel Xeon).", "HSE06 Fermi sheets at 295 K, with their orbits in a magnetic field, in our DFT code (15 atoms): 93 s on 16 vCPUs (AMD EPYC).", "r²SCAN with spin–orbit coupling Fermi sheets at 295 K, with their orbits in a magnetic field, in our DFT code, in which at least one calculation stopped for want of memory: 1,259 s on 16 vCPUs (Intel Xeon).", "r²SCAN with spin–orbit coupling Fermi sheets at 295 K, with their orbits in a magnetic field, in our DFT code (15 atoms): 330 s on 16 vCPUs (AMD EPYC).", "r²SCAN Fermi sheets at 295 K, for the sum over their triangles, in our DFT code, 2 runs (15 atoms): 633 to 3,009 s each on 16 vCPUs (AMD EPYC, Intel Xeon).", "PBEsol Fermi sheets at 295 K, for the sum over their triangles, in our DFT code, 2 runs (15 atoms): 702 to 2,670 s each on 16 vCPUs (Intel Xeon).", "LAK Fermi sheets at 295 K, for the sum over their triangles, in our DFT code (15 atoms): 632 s on 16 vCPUs (AMD EPYC).", "HSE06 Fermi sheets at 295 K, for the sum over their triangles, in our DFT code (15 atoms): 2,690 s on 16 vCPUs (Intel Xeon).", "r²SCAN with spin–orbit coupling Fermi sheets at 295 K, for the sum over their triangles, in our DFT code, 2 runs (15 atoms): 2,002 to 3,830 s each on 16 vCPUs (AMD EPYC)."]}